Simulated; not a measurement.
{"series": ["Hf0.5Zr0.5O2 with 2n Ga on cation sites and n anion vacancies, in a cell of 32 formula units, as a (111) film at 0% strain: the number n changes", "Hf0.5Zr0.5O2 with 4 X on cation sites and 2 anion vacancies, in a cell of 32 formula units, as a (111) film at 0% strain: the element X changes", "Fluorite oxides with 4 Ga on cation sites and 2 anion vacancies, in a cell of 32 formula units, as a (111) film at 0% strain: the host changes", "Hf0.5Zr0.5O2 with 4 Ga on cation sites and 2 anion vacancies, in a cell of 32 formula units, as a (111) film: the strain changes"], "method": "Plane-wave PAW DFT in our DFT code, with static nuclei, in a neutral periodic cell of 32 formula units, Hf14Zr14Ga4O62. Structures were searched with the learned potential PET-MAD, which also proposed the steps, and relaxed on r²SCAN+rVV10's forces at the k-point (¼, ¼, ¼). Values in r²SCAN, PBEsol and LDA are each relaxed again in that functional, on its own lattice, and HSE06's are single points on the r²SCAN+rVV10 structures. Energies, gaps and charges are taken on four k-points that include Γ, after a search for lower electronic states, which also tries spin in the main method, and in the others if the gap is narrow. A gap is between the last filled and the first empty level there, a defect's included. The smooth cutoff is centred at 570 eV, or 510 eV in HSE06. The film is a bulk cell with no surfaces, whose plane is held at this strain from the same composition's stress-free polar phase (positive is tensile). It can stretch and shear out of that plane. The polar phase's long axis is a, its polar and spacer layers alternate along b, and its polar axis is c. Space groups are those of the pure oxides. The starting state was tested for a plateau by relaxing its atoms further, towards 0.001 eV/Å, and then its cell if they moved, and any fall of over 0.5 meV per formula unit was kept. The reversed states and any minimum on a route weren't tested so. The cations are in one fixed quasi-random arrangement. Coordinations are Hoppe's effective ones, with their weighted bond lengths. The dopants' and vacancies' sites aren't searched again in the reversed state, so it can differ in energy. Uniform reversal is a climbing elastic band on which the rows of anions along c are held in step, as is the ions' net shift along a and b. The atoms are otherwise free. A barrier is its top over the starting state. That top wasn't tested for a second unstable direction, so a lower way may lie beside it. The polarisation is half the charge that a reversal moves along c, by Berry phases. Those phases, and the images' and the reversed state's energies, are at (¼, ¼, ¼). The steepest slope is the field along c at which the band's own path would run downhill throughout. Nothing is relaxed in a field, so it only estimates the intrinsic coercive field. Real films switch by nuclei and moving walls, at lower fields. The free path holds no atoms, and its barrier depends on the cell's size. It was searched with PET-MAD, on which its way between the saddles rests. The other methods have only the saddle that is highest in the main one.", "known_errors": ["The checks against measurements give mean differences, for r²SCAN+rVV10 unless another method is named. Our marks were set beforehand. A value's is in brackets, and changes between compositions or stresses have to be within 50% of their size, with 80% going the right way.", "The polarisation by the tetragonal route, against spontaneous ones inferred from Y-doped HfO2 films: 12% off on 3 values (mark 20%). This met our marks.", "That polarisation, against √3 times the remanent one of (111) HfO2 films with Ce, Y or Zr: 2.1 times as large on 5 values (mark 20%); the changes are 46% off; 2 of 2 go the right way. This missed our marks. A remanent value counts only the part of a film that is polar and switches.", "The steepest slope of a uniform reversal's energy against its polarisation, on the route where it's least, against the coercive fields along c of (111) HfO2 films with Ce, Y or Zr: 7.7 times as large on 5 values (mark 50%). This missed our marks. Films switch by nuclei and moving walls.", "Barriers have no measured values. Other dopants weren't checked, nor the effects of vacancies or strain.", "VASP's r²SCAN+rVV10 differs by 4% on 22 barriers (of 74 meV per formula unit on average).", "In undoped crystals, on 24 barriers (of 106 meV per formula unit on average), the differences from the RPA are 5% for r²SCAN+rVV10, 7% for r²SCAN, 5% for PBEsol, 9% for LDA and 12% for HSE06.", "The free path is searched twice, the second time harder, and the lower sound one is kept. ", "Our DFT code warns that the Berry phases' mesh is coarse, but 2×2×4 k-points changed 15 polarisations by 0.3% at most.", "Another quasi-random arrangement of the dopants changed 48 uniform barriers by 11% on average, and 37 meV per formula unit at most."], "starting_state": {"r²SCAN+rVV10": {"a_b_c_A": [5.245, 5.003, 5.083], "angles_deg": [89.9, 89.8, 90.2], "volume_per_cation_site_A3": 33.34, "by_element": {"Ga": {"coordination": 5.1, "bond_A": 1.961, "bader_charge_e": 2.0}, "Hf": {"coordination": 6.4, "bond_A": 2.117, "bader_charge_e": 2.72}, "Zr": {"coordination": 6.4, "bond_A": 2.13, "bader_charge_e": 2.68}, "O": {"coordination": 3.2, "bond_A": 2.102, "bader_charge_e": -1.35}}, "mean_anion_shifts_from_fluorite_A": {"tetragonal_along_a": 0.38, "polar_along_c": 0.196, "antipolar_along_c": 0.237}, "mean_stress_in_the_plane_GPa": 0.2}, "gap_eV": {"r²SCAN+rVV10": 4.28, "HSE06": 5.42}}, "uniform_reversal": {"by the tetragonal structure": {"motion": "The threefold oxygens go back through their fluorite sites, and the same layers end polar.", "no_band_to_a_reversed_state": "In r²SCAN+rVV10 the reversed state relaxed to a structure nearer to the tetragonal phase. It ended 0.30 Å rms from the pure tetragonal phase, with 1 atom over 0.7 Å from its sites, and 15% of the way to the monoclinic phase.", "r²SCAN+rVV10": {"tetragonal_minimum": "a distorted one, in which only 62% of the Hf and Zr that could have eight bonds keep them", "anions'_mean_travel_against_the_cations_A": 0.18, "effective_charge_of_an_anion_over_that_travel_e": -1.97, "images": {"charge_switched_uC_per_cm2": [0.0, 4.9, 9.7, 14.5, 20.0, 27.6, 33.0], "largest_force_left_eV_per_A": 0.04}}, "top": {"r²SCAN+rVV10": {"a_b_c_A": [5.227, 5.022, 5.084], "angles_deg": [89.7, 90.0, 90.2], "volume_per_cation_site_A3": 33.36, "by_element": {"Ga": {"coordination": 4.4, "bond_A": 1.917, "bader_charge_e": 2.0}, "Hf": {"coordination": 6.1, "bond_A": 2.113, "bader_charge_e": 2.73}, "Zr": {"coordination": 6.3, "bond_A": 2.129, "bader_charge_e": 2.69}, "O": {"coordination": 3.0, "bond_A": 2.092, "bader_charge_e": -1.35}}, "mean_anion_shifts_from_fluorite_A": {"tetragonal_along_a": 0.337, "polar_along_c": 0.083, "antipolar_along_c": 0.113}, "mean_stress_in_the_plane_GPa": 0.5}, "gap_eV": {"r²SCAN+rVV10": 4.2, "HSE06": 5.33}}}, "with the layers changing roles": {"motion": "The spacer layers turn polar as the polar ones turn into spacers. Halfway is the Pbcn structure, or the tetragonal one where the antipolar shift vanishes.", "no_band_to_a_reversed_state": "In r²SCAN+rVV10 the reversed state relaxed to a structure nearer to the tetragonal phase. It ended 0.31 Å rms from the pure tetragonal phase, with 2 atoms over 0.7 Å from its sites, and 14% of the way to the polar phase."}, "across the cation planes": {"motion": "The threefold oxygens go on through a plane of cations, by the Pbcm structure. That moves charge the opposite way to the other two routes.", "polarisation_uC_per_cm2": {"r²SCAN+rVV10": 76.1, "r²SCAN": 77.1, "PBEsol": 75.4, "LDA": 75.5}, "steepest_slope_as_a_field_there_and_back_MV_per_cm": {"r²SCAN+rVV10": [15.8, 12.2], "r²SCAN": [16.4], "PBEsol": [15.4, 12.9], "LDA": [15.7, 13.1]}, "r²SCAN+rVV10": {"polarisation_normal_to_the_film_uC_per_cm2": 44.2, "anions'_mean_travel_against_the_cations_A": 0.813, "effective_charge_of_an_anion_over_that_travel_e": -2.01, "images": {"charge_switched_uC_per_cm2": [0.0, 8.5, 20.7, 37.2, 59.2, 84.4, 100.1, 115.2, 129.5, 142.8, 152.2], "largest_force_left_eV_per_A": 0.04}}, "top": {"r²SCAN+rVV10": {"a_b_c_A": [5.222, 4.958, 5.04], "angles_deg": [90.9, 90.6, 91.0], "volume_per_cation_site_A3": 32.61, "by_element": {"Ga": {"coordination": 4.9, "bond_A": 1.959, "bader_charge_e": 1.98}, "Hf": {"coordination": 6.5, "bond_A": 2.126, "bader_charge_e": 2.72}, "Zr": {"coordination": 6.1, "bond_A": 2.12, "bader_charge_e": 2.67}, "O": {"coordination": 3.1, "bond_A": 2.092, "bader_charge_e": -1.34}}, "mean_anion_shifts_from_fluorite_A": {"tetragonal_along_a": 0.371, "polar_along_c": 0.636, "antipolar_along_c": 0.639}, "mean_stress_in_the_plane_GPa": 0.1}, "gap_eV": {"r²SCAN+rVV10": 4.05, "HSE06": 5.15}}}}, "r²SCAN+rVV10_structure_at_the_top_across_the_cation_planes": {"cell_A": [[10.443, -0.114, -0.041], [-0.06, 9.915, -0.041], [-0.06, -0.114, 10.08]], "fractional_positions": {"Ga": "0.9928 0.0298 0.9623; 0.2282 0.4885 0.2840; 0.5341 0.4969 0.4369; 0.5023 0.7220 0.7191", "Hf": "0.0162 0.0090 0.4663; 0.9801 0.2410 0.7144; 0.0070 0.5104 0.4666; 0.9887 0.7359 0.2167; 0.2696 0.2475 0.4818; 0.2663 0.7440 0.4581; 0.4796 0.2452 0.2107; 0.4858 0.2518 0.7112; 0.5197 0.5161 0.9729; 0.4868 0.7358 0.2375; 0.7249 0.0048 0.7215; 0.7651 0.2442 0.9696; 0.7646 0.2309 0.4708; 0.7752 0.7509 0.9745", "Zr": "0.9858 0.2342 0.2118; 0.0191 0.5111 0.9591; 0.9843 0.7427 0.7160; 0.2331 0.0137 0.2360; 0.2384 0.0253 0.7293; 0.2601 0.2493 0.9842; 0.2351 0.5202 0.7161; 0.2646 0.7175 0.9845; 0.5028 0.0118 0.9593; 0.5122 0.0156 0.4712; 0.7285 0.0114 0.1991; 0.7394 0.5102 0.2137; 0.7307 0.5135 0.7332; 0.7586 0.7320 0.4853", "O": "0.1183 0.1184 0.0858; 0.1258 0.1577 0.3454; 0.1247 0.1493 0.5928; 0.1219 0.1444 0.8428; 0.0520 0.4191 0.2584; 0.1944 0.4307 0.4789; 0.0526 0.4277 0.7379; 0.2044 0.4337 0.9480; 0.1189 0.6429 0.0963; 0.1263 0.6457 0.3455; 0.1145 0.6446 0.5908; 0.1305 0.6587 0.8424; 0.0535 0.9206 0.2640; 0.2018 0.9294 0.4758; 0.0836 0.9117 0.7158; 0.3180 0.8952 0.9085; 0.3668 0.0950 0.0976; 0.3760 0.1140 0.3492; 0.3770 0.0961 0.5978; 0.3753 0.1382 0.8477; 0.2949 0.3267 0.2248; 0.4539 0.3363 0.4959; 0.3021 0.3295 0.6960; 0.4407 0.3323 0.0127; 0.3930 0.6202 0.0963; 0.3785 0.5849 0.3582; 0.3496 0.6765 0.6249; 0.3821 0.6102 0.8493; 0.2988 0.8231 0.2334; 0.4502 0.8287 0.4402; 0.6180 0.1551 0.0899; 0.6238 0.1362 0.3431; 0.6254 0.1515 0.5995; 0.6187 0.1473 0.8452; 0.5563 0.4279 0.2278; 0.7007 0.4152 0.4426; 0.5503 0.4272 0.7683; 0.7000 0.4309 0.9776; 0.6311 0.6539 0.0945; 0.6320 0.6503 0.3446; 0.6085 0.6230 0.5923; 0.6293 0.6600 0.8480; 0.5460 0.9173 0.1832; 0.6840 0.9156 0.5157; 0.5336 0.9079 0.7483; 0.6846 0.9270 0.9719; 0.8687 0.0974 0.0870; 0.8725 0.1020 0.3426; 0.8726 0.0907 0.5970; 0.8713 0.1017 0.8416; 0.8070 0.3203 0.1958; 0.9419 0.3215 0.5011; 0.7991 0.3247 0.7339; 0.9561 0.3196 0.9799; 0.8798 0.6008 0.0906; 0.8771 0.6111 0.3440; 0.8650 0.5915 0.5967; 0.8780 0.6068 0.8474; 0.8082 0.8294 0.1991; 0.9368 0.8260 0.5009; 0.8037 0.8237 0.7405; 0.9646 0.8455 0.9754"}}, "notes_on_the_results": {"doubts": ["On the route across the cation planes, in r²SCAN+rVV10, r²SCAN, PBEsol and LDA, an atom ends on another site than its own, as when it fills a vacancy. That hop is part of the route's energies and of the charge that it moves."]}, "run_times": ["tighter r²SCAN+rVV10 relaxations of the phases in our DFT code, 6 runs (94 atoms): 54 to 101 s each on 8 vCPUs (AMD EPYC, AMD EPYC 9755).", "one route's r²SCAN+rVV10 relaxations and elastic bands in our DFT code, with starts and steps from PET-MAD, 3 runs (94 atoms): 323 to 2,067 s each on 8 vCPUs (AMD EPYC 9755).", "a search for paths with PET-MAD, and its r²SCAN+rVV10 saddles in our DFT code, 2 runs (94 atoms): 1,028 to 1,118 s each on 16 vCPUs (AMD EPYC 9755).", "r²SCAN+rVV10 single points in our DFT code, with a search for lower electronic states and Bader charges (94 atoms): 1,889 s on 8 vCPUs (AMD EPYC 9755).", "the phases, bands and saddle relaxed again in r²SCAN, in our DFT code, with steps from PET-MAD (94 atoms): 857 s on 8 vCPUs (AMD EPYC 9755).", "tighter r²SCAN relaxations of the phases in our DFT code (94 atoms): 292 s on 8 vCPUs (AMD EPYC 9755).", "r²SCAN single points in our DFT code, with a search for lower electronic states (94 atoms): 806 s on 8 vCPUs (AMD EPYC 9755).", "the phases, bands and saddle relaxed again in PBEsol, in our DFT code, with steps from PET-MAD (94 atoms): 729 s on 8 vCPUs (AMD EPYC 9755).", "tighter PBEsol relaxations of the phases in our DFT code (94 atoms): 294 s on 8 vCPUs (AMD EPYC 9755).", "PBEsol single points in our DFT code, with a search for lower electronic states (94 atoms): 165 s on 8 vCPUs (AMD EPYC 9755).", "the phases, bands and saddle relaxed again in LDA, in our DFT code, with steps from PET-MAD (94 atoms): 755 s on 8 vCPUs (AMD EPYC 9755).", "tighter LDA relaxations of the phases in our DFT code (94 atoms): 268 s on 8 vCPUs (AMD EPYC 9755).", "LDA single points in our DFT code, with a search for lower electronic states (94 atoms): 200 s on 8 vCPUs (AMD EPYC 9755).", "HSE06 single points in our DFT code, with a search for lower electronic states (94 atoms): 64 s on one H100.", "r²SCAN+rVV10 single points in our DFT code, with a search for lower electronic states and Berry phases (94 atoms): 1,395 s on 8 vCPUs (AMD EPYC 9755).", "r²SCAN single points in our DFT code, with a search for lower electronic states and Berry phases (94 atoms): 581 s on 8 vCPUs (AMD EPYC 9755).", "PBEsol single points in our DFT code, with a search for lower electronic states and Berry phases (94 atoms): 212 s on 8 vCPUs (AMD EPYC 9755).", "LDA single points in our DFT code, with a search for lower electronic states and Berry phases (94 atoms): 156 s on 8 vCPUs (AMD EPYC 9755)."]}